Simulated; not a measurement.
{"formula": "MnCo4Zn2", "space_group": "Cmmm", "property": "Bader charges", "method": {"name": "r²SCAN, with Bader's analysis of the density", "program": "our DFT code", "known_error": "In our tests on over 100 crystals, our DFT code's and VASP's mean charges of an element differed by 0.01 e in the median, and by about 0.3 e at most, in perchlorates, where our DFT code's match a calculation with all the electrons."}, "notes": ["Sites are numbered by element in the order of the structure's list, and are given only where an element's atoms differ by 0.05 e or more.", "A Bader charge is not an oxidation state: in a salt it's usually smaller, and in an alloy it also counts how the atoms share the space.", "Our own script averages the atoms' charges, and gives any maximum of the density on a bond between two like atoms of a non-metal or metalloid to those atoms.", "Electrons between the atoms, as in an electride, count as an atom's unless the density has a maximum there.", "The remaining notes are on the crystal's structure and ground state.", "r²SCAN puts the magnetic metals Cr, Fe and Co too low in energy beside many of their compounds, so one that has been made can seem unstable, most of all where that element is among its competing phases.", "r²SCAN can give a metal moments that are too large, or that the real one lacks, and can choose the wrong order."], "values": {"mean_charges_e": {"Mn": 0.45, "Co": -0.14, "Zn": 0.06}, "charges_of_unlike_sites_e": {"Co1": -0.1, "Co2": -0.18}, "mean_basin_volumes_Å3": {"Mn": 10.9, "Co": 11.8, "Zn": 14.5}}, "structure": {"cell": {"a": 2.801, "b": 21.91, "c": 2.844}, "sites": [["Mn", "2a", 0, 0, 0], ["Co", "4i", 0, 0.1283, 0], ["Co", "4j", 0, 0.4301, 0.5], ["Zn", "4j", 0, 0.3001, 0.5]], "relaxed_in": "r²SCAN", "starting_structure": "a calculated one from the Alexandria database"}, "ground_state": {"method": "r²SCAN", "program": "our DFT code", "energy_above_hull_meV_per_atom": 86, "magnetic_order": "ferromagnetic"}, "run_times": {"this_property": ["Our DFT code, r²SCAN single point with Bader charges (7 atoms, 1,120 k-points, spin-polarised): 58 s on 16 vCPUs (AMD EPYC)."]}}